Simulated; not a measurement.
{"formula": "AuAlSe2", "space_group": "P4_2/m", "property": "relaxed structure and formation energy", "method": {"name": "r²SCAN+rVV10", "program": "our DFT code", "known_error": "On compounds with a large volume per atom in our tests, it missed measured formation enthalpies by 0.06 eV per atom and volumes by 1.7% on average. Its competing phases and elements may have used any of our builds. Put on one zero, their energies agreed within 0.13 meV per atom in nine of ten, but about one magnetic run in fifty ended in another state."}, "notes": ["A learned potential took the relaxation's first steps, and DFT finished it. No distortion of lower symmetry was looked for, except any that an order of spins or orbitals brings, so the crystal may be unstable against one.", "The values with spin–orbit coupling rest on a further run, with no atom moved. All the others leave it out. In our tests on six compounds, our DFT code and VASP differed by 0.01 eV per atom on average in the coupling's effect on the formation energy.", "The hull is built from a list of measured and predicted phases of these elements, in the same method. Most of those were relaxed by a learned potential and then loosely by DFT, which in a few left the potential's cell as it was.", "In our tests the cohesive energies of 22 transition metals missed by 0.4 eV per atom on average, and a compound carries its elements' errors in proportion.", "The formation energy is relative to fcc Au, fcc Al and trigonal Se.", "The gap in r²SCAN+rVV10 is typically 20 to 30% too narrow, by our tests.", "With spin–orbit coupling a gap in r²SCAN+rVV10 is usually too narrow, so it needn't be nearer the real one than the gap without."], "structure": {"cell": {"a": 5.921, "c": 6.271}, "sites": [["Au", "2c", 0, 0.5, 0], ["Al", "2e", 0, 0, 0.25], ["Se", "4j", 0.2571, 0.18, 0]], "relaxed_in": "r²SCAN+rVV10", "before_relaxation": {"source": "a calculated one from the Open Quantum Materials Database", "space_group": "P4_2/m", "cell": {"a": 6.229, "c": 6.323}, "sites": [["Au", "2c", 0, 0.5, 0], ["Al", "2e", 0, 0, 0.25], ["Se", "4j", 0.2371, 0.1847, 0]]}}, "values": {"formation_energy_eV_per_atom": -0.579, "energy_above_hull_meV_per_atom": 66, "cohesive_energy_eV_per_atom": 3.82, "band_gap_eV": 2.85, "gap_is_direct": false, "least_direct_gap_eV": 3.32, "density_g_per_cm3": 5.77, "volume_Å3_per_atom": 27.48, "magnetic_order": "none", "formation_energy_with_spin_orbit_eV_per_atom": -0.562, "band_gap_with_spin_orbit_eV": 2.74, "least_direct_gap_with_spin_orbit_eV": 3.2, "dimensions_of_bonding": 3, "is_polar": false, "nearest_neighbours_Å": {"Al–Se": 2.43, "Au–Se": 2.43}, "neighbours": {"Au": "2 Se at 2.43 Å (180° apart) [4 more Se at 3.61 Å]", "Al": "4 Se at 2.43 Å [AlSe₄ tetrahedron, angles 100 to 115°]", "Se": "1 Au at 2.43 Å and 2 Al at 2.43 Å"}, "shortest_distances_of_other_pairs_Å": {"Al–Al": 3.14, "Au–Al": 3.35}, "lowest_mixture_of_other_formulas": [{"formula": "Al2Se3", "space_group": "Pnma", "share_of_atoms": 0.625, "formation_energy_eV_per_atom": -0.996, "structure_is_by_analogy": true}, {"formula": "AuSe", "space_group": "C2/m", "share_of_atoms": 0.25, "formation_energy_eV_per_atom": -0.088, "structure_is_from": "the Materials Project"}, {"formula": "Au", "share_of_atoms": 0.125}], "energy_above_that_mixture_meV_per_atom": 66}, "notes_on_the_results": {"notes": ["Through its 4 Se, Al shares edges with 2 Al. That count leaves out Au.", "Another structure of this formula, one built by analogy with a form of AuAlTe₂, in space group Ibam, lies 65 meV per atom below the crystal. That structure has a formation energy of −0.644 eV per atom and 24.0 Å³ per atom, and is listed with 8 atoms in its primitive cell. On its own mesh of k-points, that structure's gap is 1.7 eV in r²SCAN+rVV10.", "The Al₂Se₃ in the mixture lies 5 meV per atom below a measured form, which is in space group Cc (COD 2310488).", "The relaxed crystal is itself among the listed phases, one from OQMD.", "No moments survive from a start with parallel spins.", "The band gap is indirect, from R to a point near k = (0.05, 0.15, 0). The least direct gap lies at a point near k = (0.09, 0.19, 0.28). Here k is in the reciprocal axes of the conventional cell."]}, "run_times": {"relaxation_and_ground_state": ["The learned potential PET-MAD, first guess at the structure, which DFT may not use (8 atoms): 15 s on 4 vCPUs (AMD EPYC).", "Our DFT code, r²SCAN+rVV10 single point, 3 runs (8 atoms): from 6 s (36 k-points) to 10 s (200 k-points) on 4 vCPUs (AMD EPYC), summing to 24 s.", "Our DFT code, r²SCAN+rVV10 relaxation (8 atoms, 36 k-points, 5 steps): 12 s on 4 vCPUs (AMD EPYC).", "Our DFT code, r²SCAN+rVV10 single point with band energies, 5 runs (8 atoms, 48 k-points): from 8 s to 11 s (both of those: bands at 25 k-points) on 4 vCPUs (AMD EPYC), summing to 51 s.", "Our DFT code, r²SCAN+rVV10+SOC single point with band energies, 2 runs (8 atoms, 36 k-points): 8 s (bands at 14 k-points) and 14 s (with a search for the band edges over many further k-points) on 16 vCPUs (AMD EPYC).", "Together these used 13 vCPU-minutes."]}}